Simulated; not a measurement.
{"formula": "GdInCl6", "space_group": "C2", "property": "relaxed structure and formation energy", "method": {"name": "r²SCAN+rVV10", "program": "dft", "known_error": "On layered crystals in our tests, it missed measured formation enthalpies by 0.08 eV per atom and volumes by 1.9% on average. Its competing phases and elements may have used any of our builds. Put on one zero, their energies agreed within 0.13 meV per atom in nine of ten, but about one magnetic run in fifty ended in another state."}, "notes": ["The hull is built from a list of measured and predicted phases of these elements, in the same method. Most of those were relaxed by a learned potential and then loosely by DFT, which in a few left the potential's cell as it was.", "A label such as Cl1 counts that element's sites, in the structure's order.", "Through its 6 Cl, Gd shares edges with 3 In. Through its 6 Cl, In shares edges with 3 Gd.", "The formation energy is relative to ferromagnetic hcp Gd, fcc In and Cl₂ molecules.", "Our list of phases has no other structure of this formula, so none was compared.", "The gap of a halide in r²SCAN+rVV10 is typically 25 to 35% too narrow, by our tests.", "r²SCAN+rVV10 can choose the wrong magnetic order, or give one to a crystal that really has none."], "caution": "Some of these results are doubtful; see the notes after them.", "values": {"formation_energy_eV_per_atom": -2.029, "energy_above_hull_meV_per_atom": 47, "cohesive_energy_eV_per_atom": 3.88, "band_gap_eV": 4.01, "gap_is_direct": false, "least_direct_gap_eV": 4.04, "density_g_per_cm3": 3.55, "volume_Å3_per_atom": 28.38, "magnetic_order": "ferromagnetic", "kind_of_order_is_decided_in_this_method": false, "net_moment_μB_per_formula_unit": 7.0, "dimensions_of_bonding": 2, "is_polar": true, "nearest_neighbours_Å": {"In–Cl": 2.52, "Gd–Cl": 2.68}, "neighbours": {"Gd": "6 Cl (4 at 2.68 and 2 at 2.69 Å) [GdCl₆ octahedron, angles 82 to 94°]", "In": "6 Cl (2 at 2.52 and 4 at 2.54 Å) [InCl₆ octahedron]", "Cl1": "1 In at 2.54 Å and 1 Gd at 2.68 Å", "Cl2": "1 In at 2.52 Å and 1 Gd at 2.68 Å", "Cl3": "1 In at 2.54 Å and 1 Gd at 2.69 Å"}, "shortest_distances_of_other_pairs_Å": {"Gd–In": 3.83}, "lowest_mixture_of_other_formulas": [{"formula": "GdCl3", "space_group": "P6_3/m", "share_of_atoms": 0.5, "formation_energy_eV_per_atom": -2.69, "structure_is_from": "the Materials Project"}, {"formula": "InCl3", "space_group": "C2/m", "share_of_atoms": 0.5, "formation_energy_eV_per_atom": -1.461, "structure_is_by_analogy": true}], "energy_above_that_mixture_meV_per_atom": 47}, "structure": {"cell": {"a": 6.667, "b": 11.536, "c": 6.304, "beta": 110.51}, "sites": [["Gd", "2a", 0, 0, 0], ["In", "2a", 0, 0.668, 0], ["Cl", "4c", 0.227, 0.8256, 0.2514], ["Cl", "4c", 0.2317, 0.6633, 0.7578], ["Cl", "4c", 0.2443, 0.5141, 0.2467]], "relaxed_in": "r²SCAN+rVV10", "before_relaxation": {"source": "a calculated one from the Open Quantum Materials Database", "space_group": "C2", "cell": {"a": 6.72, "b": 11.691, "c": 6.444, "beta": 110.57}, "sites": [["Gd", "2a", 0, 0, 0], ["In", "2a", 0, 0.6692, 0], ["Cl", "4c", 0.227, 0.8273, 0.2445], ["Cl", "4c", 0.233, 0.662, 0.761], ["Cl", "4c", 0.2461, 0.5157, 0.2418]]}}, "notes_on_the_results": {"notes": ["DFT reaches this structure both by itself and after a learned potential has taken the relaxation's first steps. No distortion of lower symmetry was looked for, except any that an order of spins or orbitals brings, so the crystal may be unstable against one.", "The lowest orders that were compared lie within 1 meV per magnetic atom of each other, so in this method the crystal would order only below about 10 K, if at all, unless other pairs of spins couple more strongly.", "The strongest bonds, judged by their lengths, form layers, and the shortest contact between those is Cl–Cl at 3.62 Å.", "The magnetic order is undecided, since the lowest states are too close to rank with confidence.", "The gap depends on the order: in r²SCAN+rVV10 and on the same k-points, another state, with opposed spins and no net moment, has a gap that is 0.06 eV wider.", "The band gap runs from the top of the valence bands at Γ in the majority spin to the bottom of the conduction bands at Γ in the other. The least direct gap within one spin lies at Γ."]}, "run_times": {"relaxation_and_ground_state": ["The learned potential PET-OMat, first guess at the structure, which DFT may not use (8 atoms): 9 s on 4 vCPUs (Intel Xeon).", "r²SCAN+rVV10 single point, 9 runs (spin-polarised): from 17 s (8 atoms, 30 k-points, light settings) to 28 s (16 atoms, 18 k-points, light settings) on 4 vCPUs (Intel Xeon), summing to 3.4 min.", "r²SCAN+rVV10 single point, 2 runs (16 atoms, spin-polarised, light settings): 10 s (18 k-points) and 15 s (24 k-points) on 16 vCPUs (Intel Xeon).", "r²SCAN+rVV10 relaxation, 6 runs (spin-polarised): from 8 s (8 atoms, 3×3×3 k-mesh, 4 steps) to 30 s (8 atoms, 32 k-points, 8 steps) on 16 vCPUs, summing to 2.1 min.", "r²SCAN+rVV10 single point with band energies, 2 runs (8 atoms, 192 k-points, spin-polarised): 28 s (bands at 5 k-points) and 38 s (bands at 98 k-points) on 16 vCPUs (Intel Xeon).", "Together these used 72 vCPU-minutes."]}}